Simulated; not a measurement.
{"formula": "La3Y13O24", "space_group": "C2", "property": "piezoelectric response", "method": {"name": "r²SCAN, from the Berry phases and stresses of strained cells, the Born charges and the vibrations at Γ, at 0 K", "program": "dft", "known_error": "In our tests of r²SCAN on three crystals like wurtzite, d₃₃ was 2 to 20% from the measured one, and a soft crystal's coefficients, or those whose electrons' and atoms' parts largely cancel, can be much further off."}, "notes": ["The coefficients are the independent ones of one domain, in Voigt's notation, with x along a and y in the plane of a and b. e is for a held strain, and d for a free crystal. Both change sign in the inverted crystal.", "The remaining notes are on the crystal's structure and ground state.", "The gap in r²SCAN is typically 20 to 30% too narrow, by our tests."], "structure": {"cell": {"a": 15.157, "b": 10.759, "c": 10.746, "beta": 134.78}, "sites": [["La", "2a", 0, 0, 0], ["La", "4c", 0.2199, 0.5264, 0.9707], ["Y", "2a", 0, 0.4899, 0], ["Y", "2b", 0, 0.0599, 0.5], ["Y", "2b", 0, 0.5624, 0.5], ["Y", "4c", 0.0048, 0.7742, 0.2538], ["Y", "4c", 0.0065, 0.2806, 0.2618], ["Y", "4c", 0.2191, 0.0282, 0.4716], ["Y", "4c", 0.2476, 0.7792, 0.7123], ["Y", "4c", 0.2492, 0.2751, 0.7792], ["O", "4c", 0.0971, 0.406, 0.7005], ["O", "4c", 0.0968, 0.6467, 0.9926], ["O", "4c", 0.098, 0.9076, 0.4873], ["O", "4c", 0.1056, 0.153, 0.2232], ["O", "4c", 0.1229, 0.1422, 0.771], ["O", "4c", 0.1275, 0.9043, 0.9759], ["O", "4c", 0.1298, 0.636, 0.478], ["O", "4c", 0.131, 0.4204, 0.2822], ["O", "4c", 0.1329, 0.3649, 0.0162], ["O", "4c", 0.134, 0.6855, 0.7497], ["O", "4c", 0.1421, 0.1761, 0.5242], ["O", "4c", 0.1487, 0.8749, 0.2736]], "relaxed_in": "r²SCAN", "starting_structure": "a guess, made by putting other elements into another crystal's structure, and relaxing or resizing it with learned potentials"}, "values": {"largest_longitudinal_e_C_per_m2": 0.15, "largest_longitudinal_d_pC_per_N": 1.0, "largest_shear_d_pC_per_N": 1.8, "size_of_hydrostatic_d_pC_per_N": 0.5, "largest_longitudinal_g_mV_m_per_N": 8.1, "largest_thickness_coupling_k2_percent": 0.1, "largest_shear_thickness_coupling_k2_percent": 0.2, "largest_clamped_film_e31f_C_per_m2": 0.1, "largest_harvesting_figure_GPa": 0.08, "e_C_per_m2": {"e14": -0.01, "e16": -0.11, "e21": -0.12, "e22": -0.09, "e23": 0.02, "e25": 0.01, "e34": 0.05, "e36": 0.0}, "d_pC_per_N": {"d14": -0.1, "d16": -1.8, "d21": -0.5, "d22": -0.4, "d23": 0.5, "d25": 0.2, "d34": 0.7, "d36": 0.0}, "elastic_constants_GPa": {"C11": 224, "C12": 106, "C13": 89.7, "C22": 206, "C23": 110, "C33": 228, "C44": 69.1, "C55": 49.9, "C66": 63.4, "C15": 0.9, "C25": 0.4, "C35": 0.8, "C46": -0.6}}, "ground_state": {"method": "r²SCAN", "program": "dft", "energy_above_hull_meV_per_atom": 17, "magnetic_order": "none"}, "notes_on_the_results": {"notes": ["The longitudinal e is largest in size along (x, y, z) = (0.74, 0.67, 0.00), at −0.15 C/m². Of that, +0.04 comes from the electrons with the atoms held, and −0.19 from the atoms' shifts.", "A plate's most nearly longitudinal thickness vibration has a coupling k² of up to 0.1%, with the plate's normal along (x, y, z) = (0.73, 0.68, 0.00). Along it, the static permittivity with the cell held is 13.7, and the stiffness against stretching is 225 GPa. A shear thickness vibration's k² is up to 0.2%, with the normal along a. Its motion is along (x, y, z) = (0.00, 1.00, 0.00), with an e of 0.11 C/m² in size and a stiffness at zero field of 63.4 GPa. The static permittivity along that normal is 13.7.", "In a film that its substrate holds in the plane, the transverse coefficient e₃₁,f, which is the charge on its faces for a stretch in the plane, is up to 0.10 C/m² in size, with the film's normal along (x, y, z) = (−0.85, 0.51, 0.13). With that normal, e₃₁,f is +0.10 C/m² for a stretch along (x, y, z) = (0.51, 0.73, 0.46), against +0.06 for one across that. Of the +0.10, −0.04 comes from the electrons with the atoms held, and +0.14 from the atoms' shifts, to which the vibration at 296 cm⁻¹ (79% O and 19% Y, by kinetic energy) gives +0.08. The harvesting figure e₃₁,f²/ε is up to 0.08 GPa, with the normal along (x, y, z) = (−0.85, 0.51, 0.14), where the film's relative permittivity is 13.7.", "In size, the largest longitudinal d is 1.0 pC/N, along (x, y, z) = (0.77, 0.64, 0.00). The largest voltage coefficient g of a plate with electrodes on its faces, which is d over the free crystal's permittivity, both along its normal, is 8.1 mV m/N, along (x, y, z) = (0.77, 0.64, 0.00). The largest shear coefficient of any cut is 1.8 pC/N in size, with the field along a, and the shear in a plane that contains the field. The hydrostatic coefficient, which is the polarisation that an equal pressure on all sides gives, is 0.5 pC/N in size. For a field along the polar axis, in whichever sense gives the larger result, the least of the three principal strain coefficients is −0.5 pC/N. That is no further from zero than its error of 0.8 pC/N, so its sign isn't settled."]}, "run_times": {"this_property": ["r²SCAN DFPT Γ-point phonons, permittivity and Born charges with their ground state (40 atoms, 24 k-points, further k-points of its own for the field's response): 4.1 min on 16 vCPUs (AMD EPYC).", "r²SCAN single point with Berry-phase polarisation, 9 runs (40 atoms, 3×3×3 k-mesh): 18 to 29 s each on 16 vCPUs (AMD EPYC), summing to 3.4 min.", "Together these used 2.0 vCPU-hours."]}}